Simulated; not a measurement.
{"formula": "MgHfO3", "space_group": "R-3", "property": "elastic stiffness", "method": {"name": "r²SCAN, from the stresses under strains of about 1% with the atoms relaxed, at 0 K", "program": "dft", "known_error": "In our tests of r²SCAN on semiconductors and insulators without moments, the bulk modulus was typically 6% from the measured one (167 crystals), and the shear modulus 4%, mostly too high (57)."}, "notes": ["The constants are the independent ones, in Voigt's notation, with x along a and y in the plane of a and b.", "The first three moduli are a polycrystal's, as Hill's means of Reuss's and Voigt's bounds, and they give the sound speeds and the Debye temperature. The hydrostatic bulk modulus is a single crystal's, in the limit of zero pressure. The minimum conductivity is Cahill's estimate of what vibrations alone would carry in the same solid fully disordered, at high temperature, and isn't the crystal's.", "An elastically stable crystal can still have unstable vibrations.", "The values leave out spin–orbit coupling.", "The remaining notes are on the crystal's structure and ground state.", "The gap in r²SCAN is typically 20 to 30% too narrow, by our tests."], "caution": "The crystal's structure or ground state is in some doubt; see the notes after the results.", "structure": {"cell": {"a": 5.303, "c": 14.121}, "sites": [["Mg", "6c", 0, 0, 0.145], ["Hf", "6c", 0, 0, 0.3564], ["O", "18f", 0.0057, 0.3028, 0.2513]], "relaxed_in": "r²SCAN", "starting_structure": "a calculated one from the Alexandria database"}, "values": {"bulk_modulus_GPa": 161, "shear_modulus_GPa": 82.3, "young_modulus_GPa": 211, "poisson_ratio": 0.28, "elastically_stable": true, "elastic_constants_GPa": {"C11": 308, "C12": 137, "C13": 83.2, "C33": 246, "C44": 75.6, "C14": 12.8, "C15": -11.9}, "density_g_per_cm3": 7.27, "hydrostatic_bulk_modulus_GPa": 158, "bulk_modulus_bounds_GPa": [158, 163], "shear_modulus_bounds_GPa": [80.0, 84.6], "universal_anisotropy_index": 0.32, "bulk_over_shear_modulus": 1.95, "young_moduli_along_x_y_z_GPa": [230, 230, 215], "linear_compressibilities_along_x_y_z_per_TPa": [1.7, 1.7, 2.92], "longitudinal_sound_speed_km_per_s": 6.1, "transverse_sound_speed_km_per_s": 3.37, "mean_sound_speed_km_per_s": 3.75, "debye_temperature_K": 495, "minimum_lattice_thermal_conductivity_W_per_m_K": 1.4}, "ground_state": {"method": "r²SCAN", "program": "dft", "energy_above_hull_meV_per_atom": 56, "magnetic_order": "none"}, "notes_on_the_results": {"notes": ["The remaining notes are on the crystal's structure and ground state.", "Another structure of this formula, one from Alexandria in space group R3c, lies 24 meV per atom below the crystal."]}, "run_times": {"this_property": ["r²SCAN relaxation in a fixed cell for the elastic constants, 4 runs (10 atoms, 196 k-points): from 18 s (4 steps) to 24 s (5 steps) on 16 vCPUs (AMD EPYC), summing to 89 s."]}}